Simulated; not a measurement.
{"material": "amorphous SiO₂/largely crystalline HfO₂ with an oxide layer of 75% Sr and 25% V", "family": "dipole layers between amorphous silica and largely crystalline hafnia", "design": {"dopant": "V", "codopant": "Sr", "share": 75}, "added_cations_1e14_per_cm2": {"Sr": 5.44, "V": 1.81}, "method": "Learned potentials made this structure. NEP89 quenched the two films, and PET-MAD relaxed them, and then, with every mass set to 25 u, melted the middle of the stack at 5000 K, held it at 3200 K for 4.5 ps, cooled it to 1400 K in 9 ps and then to 100 K, and relaxed it. r²SCAN at 500 eV (PAW, Γ point, dipole correction) then relaxed it for up to 12 steps, towards 0.12 eV/Å. Atoms tagged 0 stayed where the potentials put them, and those tagged 2 moved as one body. The undoped stacks' and crystalline oxides' values were calculated beforehand in the DFT code, with the same PAW files. A threshold shift is the vacuum step of a blank, which is the same stack with a layer of HfO₂, less this stack's.", "check_against_measurements": "This method missed its check: for six elements, differences between mean shifts were 0.32 V off, where 0.25 was allowed and predicting no change gives 0.44. That supports a large change's direction, and not its size. The other quantities are unchecked. Measured with Sr alone, in other stacks: the most negative of five caps of unknown dose (Kirsch et al., Applied Physics Letters, 2008), whose shifts were 0.25 to 0.6 V in size (Sivasubramani et al., VLSI Symposium 2007). No measured shift was compared for V.", "limits": "There is no silicon channel, gate metal or fixed charge, and the layer was put at the interface by hand. The potentials have no explicit long-range electrostatics. PET-MAD's energies favour large dipoles more than r²SCAN's do, so it probably exaggerates differences between layers. The slab's free faces can set its gap. The melt's height is fixed by an assumed volume for each oxide, which the added thickness mostly repeats.", "note": "This is one small glass. Its step scatters from glass to glass by 0.6 to 1.2 V, depending on the layer, so only the mean of many is a prediction. A state's shares are as the DFT code divides it among the atoms, and another division would give other shares.", "zero_of_the_shifts": "The blank only adds HfO₂ to HfO₂, which should shift nothing, yet its vacuum step lies 0.26 ± 0.05 V from that of the stack with no layer, for an unknown cause. So the zero of these shifts is unsure by about that much, and those from the blank were mostly more negative than the measured ones.", "threshold_shift_of_all_cells_V": {"mean": -0.966, "standard_error": 0.083, "cells": 128, "mean_from_the_stack_with_no_layer": -0.702}, "r2SCAN": {"vacuum_step_hafnia_less_silica_eV": -1.399, "slab_gap_eV": 2.76, "highest_filled_state_shares": {"O": 0.95, "Si": 0.04, "Hf": 0.0, "Sr": 0.01, "V": 0.0}, "lowest_empty_state_shares": {"O": 0.28, "Si": 0.01, "Hf": 0.01, "Sr": 0.02, "V": 0.69}, "threshold_shift_V": -0.063, "largest_force_left_eV_per_angstrom": 0.101, "dopants": {"Sr": {"effective_coordination_number": 5.54, "oxygen_bond_angstrom": 2.547, "share_of_its_oxygens_on_Si": 0.35, "share_of_its_oxygens_on_Hf": 0.54}, "V": {"effective_coordination_number": 3.85, "oxygen_bond_angstrom": 1.703, "share_of_its_oxygens_on_Si": 0.25, "share_of_its_oxygens_on_Hf": 0.38}}, "Si_O_Si_bridges": 45, "oxygens_on_one_Si": 6, "O_O_bonds": 0}, "structure_from_the_learned_potentials": {"cell_angstrom": [10.5, 10.5, 29.0], "elements": "O Si O O O O O O O O O O O Si Si Si O O Si Si O O O O Si Si O Si Si O Si O Si O O O O Si O Si Si O O O Si O O O O O Si O O O O O O O Si O Si O Si O O Si Si Si Si O O O Hf O O Hf Hf O O O O O O O O O O O O Hf O O O Hf O Hf O O O O O O Hf O Hf O O Hf Hf Hf O O Hf O O O Hf Hf O O O O Hf O Hf Hf O Hf O Hf O Hf O O Hf Hf O O O Hf O O O Hf O Sr O O V Sr O Sr O O Sr O O O Sr Sr O V O", "tags": "0110011100010000110011011111000110010011100000101001011000011110001100111112112222211121222111121121222111221121222211221121212211222112221112121111111111111111111", "positions_angstrom": [[9.02, 7.674, 5.919], [7.559, 7.988, 13.249], [9.1, 7.794, 12.714], [6.569, 7.898, 8.528], [5.704, 0.952, 7.57], [2.816, 6.875, 10.758], [6.657, 6.734, 12.621], [2.73, 4.187, 10.895], [7.184, 9.766, 5.981], [5.627, 4.313, 5.353], [6.888, 3.154, 7.237], [0.575, 2.676, 11.277], [9.786, 10.264, 5.878], [10.114, 6.482, 6.257], [3.222, 9.884, 6.199], [6.782, 3.162, 5.609], [9.094, 3.154, 18.413], [1.921, 5.571, 13.096], [4.653, 4.762, 6.618], [9.652, 3.538, 5.893], [5.646, 6.102, 10.208], [2.043, 9.422, 9.674], [3.261, 10.345, 7.751], [5.91, 2.705, 9.624], [5.864, 5.644, 11.719], [1.875, 7.744, 9.714], [2.475, 1.743, 9.614], [9.678, 8.286, 11.189], [9.175, 4.836, 8.515], [6.327, 1.685, 5.118], [5.993, 0.391, 6.046], [6.829, 10.0, 10.046], [3.638, 0.52, 12.842], [0.166, 2.249, 5.752], [3.303, 5.57, 6.194], [9.917, 9.835, 11.224], [5.41, 5.811, 7.584], [2.508, 6.942, 6.611], [4.649, 10.257, 11.805], [6.848, 2.766, 10.962], [7.674, 8.851, 9.214], [2.224, 7.022, 8.203], [3.272, 8.268, 6.118], [9.987, 6.098, 7.849], [8.67, 9.215, 6.409], [1.891, 0.118, 5.577], [8.373, 7.884, 10.288], [4.352, 3.371, 7.455], [8.452, 2.729, 10.698], [10.084, 5.055, 5.446], [0.534, 0.724, 6.281], [9.994, 4.596, 9.877], [1.067, 7.062, 5.899], [2.84, 1.764, 12.112], [6.523, 4.148, 11.768], [8.748, 9.251, 8.031], [8.274, 3.358, 5.037], [9.363, 3.619, 7.476], [5.638, 2.512, 8.043], [6.557, 1.438, 11.822], [6.271, 10.365, 11.533], [4.408, 5.58, 12.427], [9.742, 3.63, 11.118], [4.597, 10.316, 5.478], [0.81, 0.624, 7.91], [6.348, 6.304, 8.784], [2.203, 2.674, 10.934], [2.839, 5.606, 11.815], [2.168, 0.381, 8.8], [7.698, 5.417, 8.779], [6.958, 9.433, 12.676], [0.412, 7.503, 10.428], [0.343, 7.375, 18.622], [3.545, 7.393, 16.02], [7.294, 8.738, 20.302], [2.058, 0.773, 23.53], [1.96, 9.978, 19.84], [2.098, 3.669, 18.242], [3.807, 7.172, 23.962], [3.807, 9.979, 23.902], [7.306, 9.981, 23.91], [7.309, 1.922, 23.961], [3.808, 4.73, 23.908], [0.087, 0.651, 19.791], [7.295, 3.535, 20.284], [2.063, 2.363, 14.842], [9.048, 4.776, 21.954], [1.976, 6.302, 18.061], [9.057, 7.497, 22.146], [9.057, 0.775, 23.532], [5.556, 10.024, 21.949], [1.917, 8.905, 18.137], [3.831, 6.229, 19.858], [5.692, 9.882, 19.719], [0.352, 6.087, 20.155], [2.058, 6.024, 23.535], [0.401, 1.565, 16.992], [3.924, 1.542, 16.625], [9.047, 10.025, 21.948], [9.513, 5.996, 18.009], [7.306, 4.732, 23.916], [5.557, 4.776, 21.953], [5.559, 0.774, 23.534], [5.614, 3.635, 18.208], [5.592, 5.142, 19.66], [3.812, 9.125, 20.217], [3.808, 1.92, 23.96], [0.308, 3.36, 22.434], [9.292, 1.847, 15.86], [2.15, 5.07, 19.813], [2.055, 4.772, 21.952], [7.521, 1.479, 16.742], [3.81, 8.61, 22.431], [2.058, 2.245, 22.143], [5.558, 7.497, 22.149], [2.055, 10.02, 21.947], [3.81, 7.484, 17.916], [9.085, 4.887, 19.724], [0.306, 9.979, 23.9], [0.309, 7.172, 23.96], [5.263, 1.25, 19.149], [0.354, 8.686, 20.32], [0.308, 8.609, 22.43], [2.437, 1.229, 19.082], [7.308, 3.365, 22.437], [0.562, 2.309, 18.788], [7.309, 7.173, 23.963], [3.808, 3.361, 22.434], [0.365, 3.619, 20.326], [7.166, 2.325, 18.613], [0.31, 1.92, 23.959], [9.056, 6.026, 23.538], [5.56, 2.247, 22.148], [7.388, 5.995, 19.668], [9.045, 9.798, 19.822], [5.559, 6.025, 23.538], [9.058, 2.249, 22.146], [0.307, 4.73, 23.905], [5.361, 6.208, 17.814], [3.873, 2.546, 18.498], [3.813, 3.648, 20.25], [2.058, 7.494, 22.145], [9.96, 3.836, 15.303], [7.307, 8.614, 22.434], [4.059, 4.012, 15.315], [1.72, 5.085, 15.408], [9.369, 8.775, 18.148], [9.902, 0.303, 14.926], [3.672, 2.392, 15.132], [1.628, 10.237, 15.947], [7.599, 0.584, 19.446], [5.294, 6.11, 14.934], [2.544, 10.162, 13.611], [8.215, 2.465, 14.073], [0.353, 0.62, 12.776], [7.568, 5.055, 14.706], [4.593, 1.296, 13.991], [9.442, 4.44, 12.48], [6.134, 10.317, 15.567], [7.512, 7.293, 17.528], [5.396, 9.015, 17.927], [8.732, 4.067, 14.091], [7.171, 8.062, 14.83]]}, "structure_after_r2SCAN": {"cell_angstrom": [10.5, 10.5, 29.0], "elements": "O Si O O O O O O O O O O O Si Si Si O O Si Si O O O O Si Si O Si Si O Si O Si O O O O Si O Si Si O O O Si O O O O O Si O O O O O O O Si O Si O Si O O Si Si Si Si O O O Hf O O Hf Hf O O O O O O O O O O O O Hf O O O Hf O Hf O O O O O O Hf O Hf O O Hf Hf Hf O O Hf O O O Hf Hf O O O O Hf O Hf Hf O Hf O Hf O Hf O O Hf Hf O O O Hf O O O Hf O Sr O O V Sr O Sr O O Sr O O O Sr Sr O V O", "tags": "0110011100010000110011011111000110010011100000101001011000011110001100111112112222211121222111121121222111221121222211221121212211222112221112121111111111111111111", "positions_angstrom": [[9.02, 7.674, 5.919], [7.72, 7.882, 13.124], [9.252, 7.735, 12.583], [6.569, 7.898, 8.528], [5.704, 0.952, 7.57], [2.86, 6.874, 10.783], [6.842, 6.573, 12.578], [2.799, 4.188, 10.92], [7.184, 9.766, 5.981], [5.627, 4.313, 5.353], [6.888, 3.154, 7.237], [0.646, 2.64, 11.222], [9.786, 10.264, 5.878], [10.114, 6.482, 6.257], [3.222, 9.884, 6.199], [6.782, 3.162, 5.609], [9.774, 2.868, 18.079], [2.03, 5.551, 13.155], [4.653, 4.762, 6.618], [9.652, 3.538, 5.893], [5.655, 6.063, 10.203], [2.062, 9.438, 9.714], [3.261, 10.345, 7.751], [5.92, 2.659, 9.628], [5.929, 5.566, 11.69], [1.936, 7.731, 9.71], [2.502, 1.774, 9.545], [9.694, 8.208, 11.04], [9.175, 4.836, 8.515], [6.327, 1.685, 5.118], [5.993, 0.391, 6.046], [6.974, 9.998, 9.978], [3.792, 0.398, 12.598], [0.166, 2.249, 5.752], [3.303, 5.57, 6.194], [9.789, 9.772, 10.957], [5.41, 5.811, 7.584], [2.508, 6.942, 6.611], [4.77, 10.193, 11.508], [6.907, 2.693, 10.929], [7.723, 8.798, 9.192], [2.224, 7.022, 8.203], [3.272, 8.268, 6.118], [9.987, 6.098, 7.849], [8.67, 9.215, 6.409], [1.891, 0.118, 5.577], [8.382, 7.726, 10.202], [4.352, 3.371, 7.455], [8.5, 2.693, 10.606], [10.084, 5.055, 5.446], [0.534, 0.724, 6.281], [10.011, 4.59, 9.872], [1.067, 7.062, 5.899], [2.954, 1.694, 11.992], [6.546, 4.056, 11.748], [8.748, 9.251, 8.031], [8.274, 3.358, 5.037], [9.363, 3.619, 7.476], [5.638, 2.512, 8.043], [6.705, 1.354, 11.794], [6.398, 10.297, 11.448], [4.494, 5.572, 12.433], [9.788, 3.568, 11.076], [4.597, 10.316, 5.478], [0.81, 0.624, 7.91], [6.348, 6.304, 8.784], [2.276, 2.678, 10.892], [2.919, 5.606, 11.853], [2.168, 0.381, 8.8], [7.698, 5.417, 8.779], [7.006, 9.282, 12.573], [0.466, 7.458, 10.358], [1.086, 7.097, 18.304], [4.462, 7.891, 15.911], [8.079, 8.449, 20.003], [2.816, 0.462, 23.197], [2.657, 9.743, 19.532], [2.773, 3.402, 17.868], [4.565, 6.861, 23.629], [4.565, 9.668, 23.57], [8.064, 9.67, 23.577], [8.067, 1.611, 23.628], [4.566, 4.418, 23.575], [0.822, 0.379, 19.513], [8.032, 3.29, 19.976], [2.458, 2.131, 14.795], [9.806, 4.465, 21.621], [2.778, 6.09, 17.728], [9.815, 7.186, 21.814], [9.815, 0.464, 23.2], [6.314, 9.713, 21.616], [2.573, 8.671, 17.859], [4.553, 5.96, 19.637], [6.504, 9.667, 19.486], [1.088, 5.796, 19.822], [2.816, 5.713, 23.202], [0.837, 1.083, 16.751], [4.535, 1.281, 16.344], [9.805, 9.714, 21.616], [10.352, 5.655, 17.608], [8.064, 4.421, 23.583], [6.315, 4.465, 21.62], [6.317, 0.463, 23.201], [6.322, 3.389, 17.889], [6.312, 4.891, 19.325], [4.548, 8.816, 19.799], [4.566, 1.609, 23.627], [1.066, 3.049, 22.102], [9.734, 1.493, 15.625], [2.89, 4.794, 19.485], [2.813, 4.46, 21.619], [8.069, 1.021, 16.595], [4.568, 8.298, 22.099], [2.816, 1.934, 21.81], [6.316, 7.186, 21.816], [2.813, 9.709, 21.614], [4.571, 7.448, 17.809], [9.82, 4.578, 19.367], [1.064, 9.668, 23.567], [1.067, 6.861, 23.627], [5.964, 0.988, 18.822], [1.073, 8.401, 20.0], [1.066, 8.298, 22.098], [3.138, 0.989, 18.77], [8.066, 3.054, 22.104], [1.263, 2.001, 18.434], [8.067, 6.862, 23.63], [4.566, 3.05, 22.101], [1.092, 3.308, 19.98], [7.836, 2.031, 18.353], [1.068, 1.609, 23.626], [9.814, 5.715, 23.205], [6.318, 1.936, 21.816], [8.131, 5.703, 19.228], [9.78, 9.516, 19.49], [6.317, 5.714, 23.206], [9.816, 1.938, 21.814], [1.065, 4.419, 23.573], [5.957, 6.004, 17.506], [4.582, 2.291, 18.173], [4.526, 3.372, 19.913], [2.816, 7.183, 21.812], [10.372, 3.472, 15.093], [8.065, 8.303, 22.102], [4.444, 3.828, 15.122], [1.991, 4.669, 15.429], [10.103, 8.477, 17.808], [10.285, 0.063, 14.53], [4.084, 2.198, 14.932], [2.023, 9.797, 15.602], [8.323, 0.365, 19.328], [5.672, 5.973, 14.925], [2.731, 9.942, 13.278], [8.261, 2.423, 14.188], [0.615, 0.357, 12.389], [8.073, 5.069, 14.957], [4.807, 1.092, 13.712], [9.492, 4.304, 12.477], [6.235, 9.892, 15.562], [8.267, 6.935, 17.039], [6.291, 8.744, 17.766], [8.98, 3.921, 14.154], [7.487, 7.913, 14.713]]}, "run_times": ["melt and quench of 2 cells with the learned potential PET-MAD, 64 runs (163 atoms): 2,560 to 5,248 s each on 4 vCPUs (AMD EPYC, Intel Xeon).", "r²SCAN relaxation, 128 runs (163 atoms): 107 to 1,574 s each on 16 vCPUs (AMD EPYC, Intel Xeon).", "HSE06 single point, 4 runs (163 atoms): 439 to 1,027 s each on 16 vCPUs (AMD EPYC, Intel Xeon)."]}